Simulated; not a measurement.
{"formula": "SrCaRu2O8", "space_group": "P-3m1", "property": "band gap and magnetic moments under pressure", "method": {"name": "r²SCAN, from cells of slightly less and more volume with the shape and atoms relaxed, at 0 K", "program": "dft", "known_error": "In our tests of r²SCAN on nine mostly stiff crystals without moments, the gap's dE/d ln V was on average 1.0 eV from the measured one and its dE/dP 7 meV per GPa, though a soft crystal's error per GPa can be many times that, and those tests say nothing of a magnet's slopes."}, "notes": ["The remaining notes are on the crystal's structure and ground state.", "r²SCAN can choose the wrong magnetic order, or give one to a crystal that really has none."], "caution": "Some of these results are doubtful; see the notes after them.", "structure": {"cell": {"a": 5.808, "c": 7.255}, "sites": [["Sr", "1a", 0, 0, 0], ["Ca", "1b", 0, 0, 0.5], ["Ru", "2d", "1/3", "2/3", 0.2065], ["O", "2d", "1/3", "2/3", 0.9658], ["O", "6i", 0.1643, 0.8357, 0.2762]], "relaxed_in": "r²SCAN", "starting_structure": "a calculated one from the Alexandria database"}, "values": {"gap_slope_with_pressure_meV_per_GPa": -11.2, "gap_slope_with_log_volume_eV": 0.62, "least_direct_gap_slope_with_log_volume_eV": 0.77, "log_moment_slope_with_log_volume": 0.06, "hydrostatic_bulk_modulus_GPa": 55.1}, "ground_state": {"method": "r²SCAN", "program": "dft", "energy_above_hull_meV_per_atom": 104, "band_gap_eV": 1.2, "magnetic_order": "antiferromagnetic"}, "notes_on_the_results": {"notes": ["With 2% less and more volume (steps of 0.02 in ln V), and the shape and atoms relaxed, in the same magnetic order, the pressure changes by +1.15 and −1.05 GPa, which is a bulk modulus of 55.1 GPa. Each 1% of volume changes a by 0.29% and c by 0.41%.", "The r²SCAN gap changes by −13 meV when squeezed and by +12 meV when stretched, so dE/d ln V is 0.62 eV and dE/dP is −11.2 meV per GPa.", "The least direct gap changes by −16 meV when squeezed and by +15 meV when stretched, so its dE/d ln V is 0.77 eV and its dE/dP is −13.9 meV per GPa.", "The integral of the spin density's size, which is 0.35 μB per atom, changes by −0.13% when squeezed and by +0.12% when stretched, so d ln m/d ln V is 0.06.", "A slope of under 1 eV in the volume is within the method's error, so even its sign is unsure.", "The remaining notes are on the crystal's structure and ground state.", "Without a U, the gap in r²SCAN of a compound with moments on an open d shell can be several times too narrow.", "The ground state leaves out spin–orbit coupling, which is strong on Ru, and can change or remove the moments, and with them the order and any gap."]}, "run_times": {"this_property": ["r²SCAN relaxation in a fixed cell, 7 runs (24 atoms, 90 k-points, spin-polarised): from 24 s (2 steps) to 41 s (4 steps) on 16 vCPUs (AMD EPYC), summing to 3.8 min.", "r²SCAN single point with band energies, 3 runs (24 atoms, 90 k-points, bands at 35 k-points, spin-polarised): 27 to 30 s each on 16 vCPUs (AMD EPYC), summing to 85 s.", "Together these used 83 vCPU-minutes."]}}